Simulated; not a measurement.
{"material": "V₃Rh on InP(110)", "family": "metallic compounds on III–V and II–VI semiconductors", "design": {"semiconductor": "InP", "face": "(110)", "contact": "V3Rh"}, "name": "V₃Rh on InP(110)", "semiconductor": "InP", "semiconductor_face": "(110)", "contact": "V3Rh", "contact_structure": "relaxed from COD 1538188", "contact_space_group": "Pm-3n", "spin": "none, so any magnetic order is left out", "terminating_element": null, "segregated_element": null, "method": "Periodic cells of alternating semiconductor and contact, each with two interfaces and its own orientation of the contact, which takes the strain. The learned potential PET-MAD chose each cell's endings and arrangement. Our DFT code then relaxed all but the semiconductor's middle in r²SCAN (PAW, 480 eV). A barrier joins r²SCAN's Fermi level to the bulk's HSE06 band edges through the electrostatic potential in that middle, with spin–orbit coupling in the valence edge. It and the interface energy are means of the cell's two interfaces. The interface energy is against the bulk semiconductor and the strained contact, whose strain energy is the learned potential's, at the chemical potentials given, which are in the middle of any range that is left free, and against the pure element for any added atoms. That with no reservoir has each cell at the potentials that favour it least, of those that the two crystals allow. A relaxation has settled once its forces are under 0.12 eV/Å and the next step promises under 0.03 eV, or once they are under 0.35 eV/Å and two steps have gained under 0.03 eV.", "check_against_measurements": {"summary": "This method failed its comparison with measurements on such contacts. Against 47 published barriers of cleanly laid contacts on III–V crystals, nearly all pure metals and two on an antimony-covered face, it was 0.30 eV off (root mean square), and 0.19 eV too low on average. The difference between two contacts on one crystal was 0.22 eV off, which is worse than the 0.17 eV of predicting none, though the difference between two semiconductors under one metal did beat that. These compounds, the ordered alloys and interface energies are unchecked. So these values are this method's, and aren't known to be a real contact's.", "properties": {}}, "notes": ["with one cell, the barrier is that of the arrangement found, and another search could give a different one", "every interface is clean and at 0 K; the search lets the outer 3 to 4 Å of each crystal mix, which for a reactive metal can take up most or all of the contact, as that may be only 11 Å thick", "the search is short and can miss the lowest arrangement, and the barriers have no image lowering or band bending", "the k-mesh is shifted to leave out the zone's centre, so states at a band's very edge aren't sampled; a negative barrier means that the Fermi level lies in the band, and its size is rough", "VASP supplied the band edges' small steps from the k-mesh to the true extrema, and the spin–orbit shift"], "caution": "Some of these results are doubtful; see the notes after them.", "electron_barrier_eV": 0.24, "hole_barrier_eV": 1.09, "hse06_band_gap_eV": 1.34, "interface_energy_J_per_m2": 0.71, "interface_energy_with_no_reservoir_J_per_m2": 1.19, "values_are": "means over the cells", "cells_without_a_result": 0, "barrier_standard_error_eV": 0.14, "barrier_standard_error_is": "from the 0.14 eV by which such a contact's cells usually scatter", "chemical_potentials_against_the_elements_eV": {"In": -0.38, "P": -0.38, "V": -0.24, "Rh": -0.73}, "cells": [{"contact_face": "(110)", "contact_strains_percent": [1.6, 1.6], "area_angstrom2": 98.6, "formula": "In56P60Rh30V72", "electron_barrier_eV": 0.24, "hole_barrier_eV": 1.09, "interface_energy_J_per_m2": 0.71, "rough_electron_barriers_at_the_semiconductors_upper_and_lower_faces_from_the_field_in_its_middle_eV": [0.14, 0.35], "k_mesh": [4, 2, 1], "largest_force_eV_per_angstrom": 0.104, "relaxation_settled": true, "thickest_mixed_layer_angstrom": 0.0, "contact_atoms": 102, "contact_atoms_over_3.6_angstrom_from_the_semiconductors": 66, "structure_from_the_learned_potential": {"lattice_angstrom": [[8.349, 0.0, 0.0], [0.0, 11.807, 0.0], [-1.524, -4.606, 43.36]], "species": ["V", "V", "V", "V", "V", "V", "V", "V", "V", "V", "V", "V", "V", "V", "V", "V", "V", "V", "Rh", "Rh", "Rh", "Rh", "Rh", "Rh", "P", "P", "P", "P", "P", "P", "In", "In", "In", "In", "In", "In", "P", "In", "P", "P", "In", "P", "P", "P", "In", "P", "In", "In", "In", "P", "In", "P", "In", "In", "P", "In", "P", "P", "In", "In", "In", "In", "P", "P", "P", "P", "In", "In", "In", "In", "P", "P", "P", "P", "In", "In", "In", "In", "P", "P", "P", "P", "In", "In", "In", "In", "P", "P", "P", "P", "In", "In", "In", "In", "P", "P", "P", "P", "In", "In", "In", "In", "P", "P", "P", "P", "In", "P", "P", "In", "In", "In", "P", "P", "In", "P", "In", "P", "In", "In", "P", "P", "P", "In", "P", "In", "In", "P", "P", "In", "In", "In", "In", "In", "P", "P", "P", "P", "P", "P", "Rh", "Rh", "Rh", "Rh", "Rh", "Rh", "V", "V", "V", "V", "V", "V", "V", "V", "V", "V", "V", "V", "V", "V", "V", "V", "V", "V", "Rh", "Rh", "Rh", "Rh", "Rh", "Rh", "V", "V", "V", "V", "V", "V", "V", "V", "V", "V", "V", "V", "V", "V", "V", "V", "V", "V", "Rh", "Rh", "Rh", "Rh", "Rh", "Rh", "V", "V", "V", "V", "V", "V", "V", "V", "V", "V", "V", "V", "V", "V", "V", "V", "V", "V", "Rh", "Rh", "Rh", "Rh", "Rh", "Rh"], "cartesian_positions_angstrom": [[3.423, 2.674, -17.612], [3.428, 11.517, -17.558], [0.628, 3.655, -17.561], [0.644, 6.585, -17.537], [6.18, 10.513, -17.537], [6.22, 7.586, -17.513], [4.8, 5.085, -16.843], [2.014, 9.093, -16.848], [0.61, 11.022, -16.832], [7.557, 1.162, -16.774], [3.364, 7.046, -16.718], [6.249, 3.151, -16.732], [2.058, 1.655, -16.089], [7.703, 8.566, -15.94], [4.742, 0.739, -15.92], [7.551, 5.573, -15.888], [4.825, 9.527, -15.846], [2.044, 4.66, -15.868], [5.478, 6.997, -15.159], [4.12, 3.187, -15.132], [0.095, 3.006, -15.066], [2.624, 11.016, -15.039], [6.886, 11.075, -15.057], [1.26, 7.142, -15.015], [3.046, 8.587, -14.74], [0.52, 0.496, -14.729], [5.922, 4.579, -14.593], [3.717, 5.556, -14.477], [0.528, 5.092, -13.976], [4.736, 11.132, -13.931], [6.23, 1.87, -13.862], [6.415, 8.841, -13.445], [0.907, 9.51, -13.361], [2.316, 2.398, -13.417], [3.938, 6.118, -11.772], [0.039, 5.995, -11.554], [1.936, 7.681, -11.537], [0.151, 11.543, -11.436], [6.184, 7.361, -11.436], [6.488, 1.362, -11.412], [4.367, 11.736, -11.377], [2.195, 1.296, -11.216], [4.172, 4.516, -9.621], [0.03, 4.467, -9.482], [6.274, 3.029, -9.473], [4.194, 10.247, -9.338], [2.127, 3.012, -9.348], [6.274, 8.788, -9.299], [2.074, 8.809, -9.291], [8.343, 10.263, -9.24], [4.189, 5.837, -7.365], [6.243, 1.544, -7.359], [0.019, 5.876, -7.318], [4.186, 11.82, -7.304], [2.096, 1.494, -7.299], [8.324, 0.054, -7.268], [6.267, 7.306, -7.257], [2.118, 7.315, -7.258], [2.087, 2.952, -5.218], [2.087, 8.855, -5.218], [6.262, 2.952, -5.218], [6.262, 8.855, -5.218], [0.0, 10.331, -5.218], [0.0, 4.428, -5.218], [4.174, 10.331, -5.218], [4.174, 4.428, -5.218], [4.174, 5.904, -3.131], [4.174, 0.0, -3.131], [0.0, 5.904, -3.131], [0.0, 0.0, -3.131], [2.087, 1.476, -3.131], [2.087, 7.38, -3.131], [6.262, 1.476, -3.131], [6.262, 7.38, -3.131], [6.262, 8.855, -1.044], [6.262, 2.952, -1.044], [2.087, 8.855, -1.044], [2.087, 2.952, -1.044], [4.174, 4.428, -1.044], [4.174, 10.331, -1.044], [0.0, 4.428, -1.044], [0.0, 10.331, -1.044], [0.0, 0.0, 1.044], [0.0, 5.904, 1.044], [4.174, 0.0, 1.044], [4.174, 5.904, 1.044], [6.262, 7.38, 1.044], [6.262, 1.476, 1.044], [2.087, 7.38, 1.044], [2.087, 1.476, 1.044], [2.087, 2.952, 3.131], [2.087, 8.855, 3.131], [6.262, 2.952, 3.131], [6.262, 8.855, 3.131], [0.0, 10.331, 3.131], [0.0, 4.428, 3.131], [4.174, 10.331, 3.131], [4.174, 4.428, 3.131], [4.174, 5.904, 5.218], [4.174, 0.0, 5.218], [0.0, 5.904, 5.218], [0.0, 0.0, 5.218], [2.087, 1.476, 5.218], [2.087, 7.38, 5.218], [6.262, 1.476, 5.218], [6.262, 7.38, 5.218], [6.262, 2.967, 7.276], [0.018, 4.425, 7.282], [8.334, 10.294, 7.287], [2.114, 2.96, 7.291], [6.233, 8.858, 7.296], [2.067, 8.827, 7.33], [4.188, 4.457, 7.33], [4.14, 10.306, 7.337], [8.323, 5.959, 9.307], [6.243, 1.405, 9.294], [8.342, 11.764, 9.354], [2.064, 1.418, 9.354], [4.145, 5.952, 9.406], [4.163, 11.801, 9.412], [6.252, 7.423, 9.428], [2.071, 7.416, 9.504], [8.076, 4.263, 11.163], [1.902, 2.925, 11.367], [4.004, 4.385, 11.396], [6.007, 2.757, 11.426], [6.481, 8.913, 11.486], [0.229, 10.391, 11.496], [4.359, 10.35, 11.608], [2.293, 8.801, 11.699], [7.999, 5.293, 13.4], [6.086, 1.155, 13.715], [0.428, 11.658, 13.738], [3.38, 5.093, 13.753], [4.517, 10.701, 13.821], [6.172, 8.121, 13.902], [1.865, 2.364, 13.906], [2.928, 7.905, 14.307], [0.768, 8.897, 14.608], [5.903, 3.79, 14.716], [6.597, 10.318, 14.937], [5.586, 6.173, 14.977], [8.117, 2.642, 14.979], [3.933, 2.536, 15.011], [2.574, 10.358, 15.011], [1.285, 6.436, 15.071], [4.636, 8.737, 15.675], [1.848, 4.021, 15.848], [1.862, 0.946, 15.843], [7.504, 7.87, 15.861], [4.642, 0.131, 15.882], [7.494, 4.927, 16.078], [7.441, 0.506, 16.521], [3.378, 6.426, 16.607], [0.416, 10.354, 16.638], [6.066, 2.426, 16.745], [4.633, 4.428, 16.762], [1.948, 8.378, 16.747], [6.051, 9.834, 17.433], [6.056, 6.914, 17.492], [3.288, 10.838, 17.467], [3.253, 1.96, 17.481], [0.516, 2.959, 17.485], [0.535, 5.953, 17.55], [5.377, 0.479, 18.339], [8.143, 8.386, 18.347], [2.573, 4.453, 18.334], [1.171, 0.491, 18.312], [4.012, 8.386, 18.324], [6.766, 4.438, 18.405], [7.468, 1.976, 19.133], [1.897, 9.868, 19.122], [4.68, 5.921, 19.147], [7.439, 10.837, 19.11], [1.905, 6.907, 19.144], [4.653, 2.939, 19.165], [6.07, 8.383, 19.975], [0.503, 4.436, 19.998], [3.272, 0.5, 19.961], [4.671, 10.341, 19.97], [7.456, 6.414, 19.992], [1.885, 2.472, 19.974], [6.048, 0.988, 20.828], [0.493, 8.868, 20.817], [3.273, 4.928, 20.823], [0.501, 0.013, 20.81], [3.303, 7.902, 20.821], [6.071, 3.948, 20.856], [2.59, 10.35, 21.63], [5.362, 6.407, 21.639], [8.151, 2.467, 21.641], [6.757, 10.348, 21.631], [1.204, 6.415, 21.636], [3.966, 2.468, 21.652], [4.682, 0.025, 22.45], [7.459, 7.888, 22.44], [1.892, 3.952, 22.474], [4.669, 8.869, 22.465], [7.442, 4.921, 22.458], [1.882, 0.992, 22.462], [3.282, 6.408, 23.313], [6.059, 2.468, 23.314], [0.496, 10.353, 23.282], [1.896, 8.381, 23.29], [4.657, 4.438, 23.313], [7.455, 0.507, 23.298], [3.285, 10.835, 24.131], [6.046, 6.891, 24.122], [0.492, 2.964, 24.141], [6.074, 9.862, 24.143], [0.525, 5.934, 24.121], [3.289, 1.998, 24.167], [8.149, 8.387, 24.897], [2.598, 4.435, 24.977], [5.389, 0.516, 24.942], [3.969, 8.381, 24.956], [6.739, 4.436, 24.923], [1.171, 0.503, 24.932]]}, "structure_relaxed_in_r2scan": {"lattice_angstrom": [[8.349, 0.0, 0.0], [0.0, 11.807, 0.0], [-1.4, -4.651, 43.442]], "species": ["V", "V", "V", "V", "V", "V", "V", "V", "V", "V", "V", "V", "V", "V", "V", "V", "V", "V", "Rh", "Rh", "Rh", "Rh", "Rh", "Rh", "P", "P", "P", "P", "P", "P", "In", "In", "In", "In", "In", "In", "P", "In", "P", "P", "In", "P", "P", "P", "In", "P", "In", "In", "In", "P", "In", "P", "In", "In", "P", "In", "P", "P", "In", "In", "In", "In", "P", "P", "P", "P", "In", "In", "In", "In", "P", "P", "P", "P", "In", "In", "In", "In", "P", "P", "P", "P", "In", "In", "In", "In", "P", "P", "P", "P", "In", "In", "In", "In", "P", "P", "P", "P", "In", "In", "In", "In", "P", "P", "P", "P", "In", "P", "P", "In", "In", "In", "P", "P", "In", "P", "In", "P", "In", "In", "P", "P", "P", "In", "P", "In", "In", "P", "P", "In", "In", "In", "In", "In", "P", "P", "P", "P", "P", "P", "Rh", "Rh", "Rh", "Rh", "Rh", "Rh", "V", "V", "V", "V", "V", "V", "V", "V", "V", "V", "V", "V", "V", "V", "V", "V", "V", "V", "Rh", "Rh", "Rh", "Rh", "Rh", "Rh", "V", "V", "V", "V", "V", "V", "V", "V", "V", "V", "V", "V", "V", "V", "V", "V", "V", "V", "Rh", "Rh", "Rh", "Rh", "Rh", "Rh", "V", "V", "V", "V", "V", "V", "V", "V", "V", "V", "V", "V", "V", "V", "V", "V", "V", "V", "Rh", "Rh", "Rh", "Rh", "Rh", "Rh"], "cartesian_positions_angstrom": [[3.329, 2.723, -17.68], [3.31, 11.521, -17.642], [0.525, 3.691, -17.622], [0.504, 6.59, -17.638], [6.072, 10.56, -17.614], [6.061, 7.602, -17.594], [4.679, 5.141, -16.861], [1.944, 9.14, -16.837], [0.523, 11.056, -16.849], [7.46, 1.219, -16.78], [3.212, 7.068, -16.872], [6.165, 3.221, -16.778], [1.979, 1.693, -16.101], [7.599, 8.661, -16.097], [4.663, 0.756, -15.994], [7.459, 5.646, -15.896], [4.792, 9.592, -15.878], [1.938, 4.721, -15.875], [5.163, 7.045, -15.137], [4.004, 3.132, -15.208], [0.031, 3.062, -15.128], [2.562, 11.082, -15.144], [6.768, 11.087, -15.158], [1.038, 7.224, -15.174], [3.128, 8.386, -14.818], [0.457, 0.498, -14.742], [5.828, 4.63, -14.618], [3.639, 5.388, -14.372], [0.441, 5.149, -13.982], [4.635, 11.177, -13.984], [6.156, 1.901, -13.933], [6.623, 8.754, -13.545], [1.126, 9.401, -13.282], [2.174, 2.474, -13.432], [4.023, 6.108, -11.748], [0.078, 5.967, -11.521], [2.011, 7.621, -11.464], [0.159, 11.513, -11.521], [6.251, 7.37, -11.463], [6.496, 1.357, -11.471], [4.358, 11.764, -11.422], [2.176, 1.304, -11.253], [4.203, 4.494, -9.618], [0.049, 4.441, -9.458], [6.297, 2.989, -9.498], [4.22, 10.269, -9.36], [2.15, 2.991, -9.353], [6.298, 8.797, -9.329], [2.1, 8.833, -9.27], [8.359, 10.279, -9.275], [4.208, 5.834, -7.38], [6.261, 1.539, -7.353], [0.026, 5.879, -7.326], [4.21, 11.816, -7.317], [2.113, 1.483, -7.291], [8.338, 0.046, -7.29], [6.277, 7.321, -7.268], [2.131, 7.316, -7.248], [2.087, 2.952, -5.218], [2.087, 8.855, -5.218], [6.262, 2.952, -5.218], [6.262, 8.855, -5.218], [0.0, 10.331, -5.218], [0.0, 4.428, -5.218], [4.174, 10.331, -5.218], [4.174, 4.428, -5.218], [4.174, 5.904, -3.131], [4.174, 0.0, -3.131], [0.0, 5.904, -3.131], [0.0, 0.0, -3.131], [2.087, 1.476, -3.131], [2.087, 7.38, -3.131], [6.262, 1.476, -3.131], [6.262, 7.38, -3.131], [6.262, 8.855, -1.044], [6.262, 2.952, -1.044], [2.087, 8.855, -1.044], [2.087, 2.952, -1.044], [4.174, 4.428, -1.044], [4.174, 10.331, -1.044], [0.0, 4.428, -1.044], [0.0, 10.331, -1.044], [0.0, 0.0, 1.044], [0.0, 5.904, 1.044], [4.174, 0.0, 1.044], [4.174, 5.904, 1.044], [6.262, 7.38, 1.044], [6.262, 1.476, 1.044], [2.087, 7.38, 1.044], [2.087, 1.476, 1.044], [2.087, 2.952, 3.131], [2.087, 8.855, 3.131], [6.262, 2.952, 3.131], [6.262, 8.855, 3.131], [0.0, 10.331, 3.131], [0.0, 4.428, 3.131], [4.174, 10.331, 3.131], [4.174, 4.428, 3.131], [4.174, 5.904, 5.218], [4.174, 0.0, 5.218], [0.0, 5.904, 5.218], [0.0, 0.0, 5.218], [2.087, 1.476, 5.218], [2.087, 7.38, 5.218], [6.262, 1.476, 5.218], [6.262, 7.38, 5.218], [6.256, 2.978, 7.279], [0.012, 4.436, 7.288], [8.334, 10.299, 7.282], [2.109, 2.966, 7.299], [6.229, 8.861, 7.302], [2.064, 8.821, 7.344], [4.18, 4.467, 7.33], [4.132, 10.312, 7.331], [8.315, 5.959, 9.335], [6.236, 1.406, 9.275], [8.345, 11.773, 9.352], [2.059, 1.446, 9.364], [4.144, 5.952, 9.428], [4.149, 11.806, 9.412], [6.246, 7.436, 9.429], [2.066, 7.425, 9.524], [8.061, 4.272, 11.205], [1.915, 2.976, 11.381], [4.027, 4.402, 11.428], [6.002, 2.727, 11.432], [6.454, 8.949, 11.484], [0.202, 10.441, 11.513], [4.338, 10.391, 11.652], [2.256, 8.857, 11.709], [7.982, 5.384, 13.41], [6.064, 1.151, 13.742], [0.429, 11.736, 13.765], [3.443, 5.115, 13.82], [4.52, 10.681, 13.881], [6.153, 8.081, 13.88], [1.908, 2.424, 13.935], [2.792, 7.982, 14.298], [0.64, 9.073, 14.644], [5.973, 3.806, 14.74], [6.628, 10.279, 14.982], [5.615, 6.184, 15.07], [8.165, 2.56, 15.081], [3.976, 2.509, 15.081], [2.557, 10.415, 15.076], [1.321, 6.326, 15.163], [4.617, 8.751, 15.592], [1.886, 4.02, 15.892], [1.899, 0.956, 15.867], [7.509, 7.82, 15.846], [4.666, 0.106, 15.918], [7.565, 4.888, 16.098], [7.442, 0.494, 16.603], [3.42, 6.435, 16.659], [0.438, 10.348, 16.742], [6.085, 2.41, 16.757], [4.661, 4.408, 16.765], [1.937, 8.38, 16.725], [6.055, 9.795, 17.473], [6.084, 6.894, 17.551], [3.297, 10.815, 17.532], [3.27, 1.966, 17.546], [0.522, 2.935, 17.56], [0.564, 5.941, 17.63], [5.377, 0.485, 18.354], [8.156, 8.365, 18.364], [2.61, 4.44, 18.371], [1.188, 0.489, 18.343], [4.022, 8.378, 18.329], [6.785, 4.42, 18.418], [7.479, 1.957, 19.173], [1.91, 9.843, 19.16], [4.685, 5.907, 19.178], [7.44, 10.826, 19.152], [1.937, 6.906, 19.179], [4.673, 2.939, 19.205], [6.084, 8.371, 20.006], [0.523, 4.423, 20.039], [3.285, 0.489, 20.004], [4.687, 10.335, 19.991], [7.472, 6.401, 20.027], [1.9, 2.462, 20.014], [6.065, 0.964, 20.849], [0.509, 8.858, 20.836], [3.293, 4.921, 20.86], [0.505, 0.004, 20.834], [3.323, 7.886, 20.837], [6.084, 3.937, 20.874], [2.599, 10.337, 21.659], [5.385, 6.401, 21.677], [8.161, 2.456, 21.676], [6.774, 10.331, 21.664], [1.219, 6.408, 21.669], [3.984, 2.457, 21.679], [4.695, 0.01, 22.492], [7.479, 7.89, 22.486], [1.911, 3.94, 22.51], [4.689, 8.865, 22.492], [7.457, 4.914, 22.487], [1.891, 0.981, 22.501], [3.301, 6.41, 23.336], [6.064, 2.456, 23.336], [0.511, 10.328, 23.319], [1.916, 8.365, 23.323], [4.68, 4.428, 23.335], [7.454, 0.489, 23.323], [3.301, 10.822, 24.162], [6.072, 6.892, 24.152], [0.497, 2.948, 24.156], [6.083, 9.843, 24.186], [0.518, 5.902, 24.159], [3.293, 1.976, 24.181], [8.172, 8.366, 24.965], [2.606, 4.436, 24.998], [5.385, 0.51, 24.993], [4.004, 8.38, 24.993], [6.762, 4.426, 24.96], [1.178, 0.475, 24.956]]}}], "notes_on_the_results": {"notes": ["in cell 1 the two interfaces together are rich in the semiconductor's anions, as the search could choose among a face's endings and add atoms; a real contact with fewer to draw on could have another barrier", "the search could add or remove atoms at the chemical potentials given, as if from a reservoir, and the interface energy includes what that gained; had the two crystals been their only source, with pure elements left over, the same cells would give 1.19 J/m², or less if those elements reacted in turn"]}, "run_times": ["structure search with the learned potential PET-MAD (218 atoms): 1,084 s on 16 vCPUs (AMD EPYC).", "r²SCAN relaxation in our DFT code (218 atoms): 866 s on 60 vCPUs (AMD EPYC).", "r²SCAN single point in our DFT code (218 atoms): 645 s on 60 vCPUs (Intel Xeon)."]}